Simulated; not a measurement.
{"material": "amorphous Sb₂₄Te₃₉Se₃₇", "nominal_atomic_percent": {"Sb": 24.0, "Se": 37.0, "Te": 39.0}, "how_its_cells_were_made": "A learned potential (a NEP) cooled 6 melts of about 100 atoms (starting temperature 1200 K) at 0.7 K/ps, under 0.3 GPa, and another, PET-MAD, annealed them. VASP, in r²SCAN+rVV10 without spin, then relaxed each glass's atoms and volume at 0 K. The melts were cooled under a load, which was chosen to bring six trial glasses near their measured densities. So fast a quench leaves more disorder than a real glass has, and the composition may really crystallise or unmix.", "cell": "Number 6 of 6. One cell's values scatter about the glass's.", "atoms_in_the_cell": {"Sb": 24, "Se": 37, "Te": 39}, "structure": {"method": "A learned potential's quench, last relaxed in r²SCAN+rVV10 by our DFT code.", "cubic_cell_side_angstrom": 14.92, "positions_angstrom": {"Sb": [[1.43, 4.48, 4.24], [4.1, 9.5, 6.13], [13.32, 9.08, 10.57], [4.33, 2.44, 2.73], [0.73, 4.81, 0.4], [6.13, 9.65, 9.24], [10.66, 14.77, 14.07], [2.83, 12.26, 11.13], [4.87, 12.4, 14.45], [7.16, 6.56, 11.51], [0.63, 1.83, 12.71], [14.19, 5.05, 11.07], [0.52, 0.92, 5.42], [3.41, 7.39, 13.44], [8.33, 1.62, 3.12], [12.16, 14.26, 9.71], [3.16, 10.62, 2.76], [5.71, 1.6, 13.97], [14.41, 8.24, 14.3], [12.64, 11.57, 14.59], [5.34, 6.25, 7.59], [0.67, 12.4, 7.84], [13.85, 2.47, 8.16], [9.62, 7.75, 8.58]], "Se": [[6.74, 3.05, 1.69], [3.47, 1.76, 0.36], [13.64, 2.83, 5.56], [1.36, 2.05, 3.22], [13.47, 5.84, 14.2], [14.45, 2.35, 0.08], [4.72, 9.05, 0.06], [1.83, 7.51, 0.62], [3.5, 4.9, 2.64], [12.88, 8.87, 1.5], [6.81, 8.42, 6.98], [6.63, 14.22, 14.85], [9.94, 11.96, 14.5], [5.35, 9.66, 3.77], [3.28, 7.0, 6.17], [13.38, 2.01, 11.33], [3.03, 2.81, 6.47], [2.47, 13.54, 13.86], [14.47, 5.34, 2.68], [0.21, 4.69, 8.59], [14.64, 13.61, 4.14], [6.76, 0.39, 4.89], [1.9, 10.62, 5.07], [4.68, 7.6, 9.9], [1.52, 4.26, 12.15], [8.4, 9.19, 10.52], [4.88, 5.44, 14.22], [14.39, 12.8, 10.14], [8.26, 5.59, 9.34], [12.85, 13.73, 13.07], [9.4, 0.07, 11.75], [5.32, 11.81, 11.85], [0.36, 7.47, 11.17], [1.58, 10.26, 12.25], [12.06, 9.55, 12.9], [4.09, 0.73, 12.03], [11.62, 7.14, 10.29]], "Te": [[8.65, 5.71, 0.52], [1.08, 11.42, 14.54], [8.58, 8.44, 1.14], [3.64, 13.42, 2.83], [5.85, 0.25, 10.29], [7.04, 9.42, 13.98], [0.92, 13.78, 1.88], [6.37, 12.79, 4.27], [8.14, 3.23, 5.54], [13.57, 8.1, 4.86], [10.7, 11.85, 10.26], [12.67, 13.97, 6.87], [5.55, 12.48, 6.9], [11.54, 10.39, 7.51], [3.97, 0.31, 6.67], [2.41, 10.41, 8.91], [11.66, 2.69, 13.6], [9.67, 5.88, 12.89], [11.23, 3.52, 8.72], [8.37, 12.63, 8.89], [12.32, 0.7, 1.86], [9.04, 11.27, 6.51], [10.79, 3.07, 1.49], [3.41, 3.61, 8.9], [14.8, 9.83, 3.02], [11.24, 9.97, 4.68], [9.25, 2.71, 12.12], [14.54, 8.85, 7.23], [6.07, 2.77, 9.12], [9.15, 7.13, 4.39], [9.28, 0.52, 8.43], [10.17, 14.84, 5.91], [11.59, 13.18, 3.16], [11.79, 5.74, 7.16], [2.14, 14.68, 8.67], [6.79, 5.39, 4.67], [5.37, 4.3, 11.9], [9.22, 12.23, 2.05], [11.09, 5.26, 4.49]]}}, "density": {"method": "The volume that VASP's r²SCAN+rVV10 gave after the learned potential's quench.", "known_error": "It was about 4% under the measured density in 32 chalcogenide glasses and films.", "g_per_cm3": 5.41}, "thermal_conductivity": {"method": "Calculated by the harmonic theory of Allen and Feldman, in r²SCAN+rVV10 without spin, by our plane-wave PAW DFT code. That relaxed the cell's atoms again at its volume, to 0.003 eV/Å, and found its force constants by perturbation theory, at 300 eV and Γ. They were interpolated to 4×4×4 wavevectors, with the long-ranged forces of the Born charges. A mode's diffusivity sums its couplings to the others by the heat flux, and we gave that sum's delta function a Gaussian's standard deviation of 0.29 meV, which is four spacings of the lower half of the modes. The modes have Bose–Einstein statistics, and the structure is frozen at every temperature. Anharmonicity, the long free paths of sound waves, any electrons' heat and a film's interfaces are left out.", "known_error": "It usually reads low, and it failed its check on changes. For about 35 chalcogenide glasses and films at room temperature, it gave a median of about 0.75 of the measured value, and 0.6 to 1.15 for eight in ten. Most bulk selenides read about 0.7, as did Ge₂Sb₂Te₅, the best-measured film, while one laboratory's films and two Te-rich glasses mostly read high. It followed the changes among bulk Ge–Ga–Se glasses, but among like tellurides it did worse than assuming none. Other temperatures are unchecked, and many such glasses soften or crystallise below 600 K.", "at_300_k_w_per_m_k": 0.152, "along_x_y_and_z_at_300_k_w_per_m_k": [0.132, 0.164, 0.161], "by_temperature_w_per_m_k": {"100 K": 0.14, "150 K": 0.147, "200 K": 0.15, "250 K": 0.151, "300 K": 0.152, "400 K": 0.153, "500 K": 0.153, "600 K": 0.154}}, "dielectric_response": {"method": "Perturbation theory in r²SCAN+rVV10 by our DFT code, on one shifted k-point, with the ions' part from the harmonic modes at Γ. One soft mode can dominate that part in a cell.", "known_error": "These weren't checked against measurements, and defect levels in a quenched cell's gap can inflate them. In 99 chalcogenide cells the electronic constant was a median 6% above that of a method in VASP, and the static one 9%. In this cell, the program warned that the k-points may be too few for this response.", "electronic_dielectric_constant": 14.5, "static_dielectric_constant": 30.9, "mean_born_charges_e": {"Sb": 3.48, "Se": -2.26, "Te": 0.0}}, "run_times": ["r²SCAN+rVV10 relaxation, perturbation theory with a field and Allen–Feldman sums in our DFT code (100 atoms): 2,962 s on 16 vCPUs (AMD EPYC)."]}